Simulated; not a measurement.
{"formula": "C10H8AuCl2N3O3", "space_group": "C2/c", "property": "band gap", "method": {"name": "HSE06, without phonons or spin–orbit coupling, but for the values that name the coupling", "program": "dft", "known_error": ""}, "notes": ["The change that spin–orbit coupling makes to the gap is from HSE06 made self-consistent with it.", "Coordinates of k are in the reciprocal axes of the conventional cell."], "structure": {"cell": {"a": 6.747, "b": 13.879, "c": 12.63, "beta": 93.29}, "sites": [["Au", "4e", 0, 0.1701, 0.25], ["C", "8f", 0.0549, 0.0302, 0.8012], ["C", "8f", 0.1124, 0.1127, 0.8568], ["C", "8f", 0.203, 0.0675, 0.4353], ["C", "8f", 0.2155, 0.1033, 0.9545], ["C", "8f", 0.2382, 0.4875, 0.0054], ["O", "4e", 0, 0.5222, 0.25], ["O", "8f", 0.0928, 0.3421, 0.8233], ["N", "4e", 0, 0.6122, 0.25], ["N", "8f", 0.1006, 0.058, 0.3423], ["H", "8f", 0.0769, 0.1835, 0.8246], ["H", "8f", 0.1588, 0.4965, 0.9289], ["H", "8f", 0.2352, 0.1405, 0.461], ["H", "8f", 0.2395, 0.3337, -0.0003], ["Cl", "8f", 0.1211, 0.2878, 0.3615]], "relaxed_in": "r²SCAN+rVV10", "starting_structure": "a measured one from the Crystallography Open Database"}, "values": {"band_gap_eV": 2.69, "gap_type": "direct", "valence_top_at": "zone-boundary point k = (0, 1, 0)", "conduction_bottom_at": "zone-boundary point k = (0, 1, 0)", "least_direct_gap_eV": 2.69, "band_gap_with_spin_orbit_eV": 2.75, "least_direct_gap_with_spin_orbit_eV": 2.75}, "ground_state": {"method": "r²SCAN+rVV10", "program": "dft", "energy_above_hull_meV_per_atom": 420, "band_gap_eV": 1.29, "band_gap_with_spin_orbit_eV": 1.34, "magnetic_order": "none"}, "notes_on_the_results": {"notes": ["The conduction bands are as low at Γ, to within 0.01 eV.", "The remaining notes are on the crystal's structure and ground state.", "Its volume ends 6% smaller than in the measured structure from which it began. The calculation leaves out thermal and zero-point expansion."]}, "run_times": {"this_property": ["HSE06 single point with band energies (54 atoms, 30 k-points, bands at 5 k-points): 97 s on 32 vCPUs (Intel Xeon).", "HSE06 single point (54 atoms, 12 k-points): 57 s on 16 vCPUs (Intel Xeon).", "HSE06+SOC single point (54 atoms, 12 k-points): 3.3 min on 32 vCPUs (Intel Xeon).", "Together these used 2.9 vCPU-hours."]}}